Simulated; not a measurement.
{"formula": "Si3C", "space_group": "P-4m2", "property": "surface energy and work function", "of": {"face": "(1 0 0)", "terminations": ["2 Si, with SiC at 1.71 Å beneath it as cut", "SiC, with 2 Si at 1.71 Å beneath it as cut"]}, "method": {"name": "r²SCAN on a slab", "program": "dft", "known_error": "In our r²SCAN tests, work functions were 0.2 eV too low on average and up to 0.7 (37 faces of 16 crystals), and five elements' mean surface energies within 21% of measurement; compounds' are untested."}, "notes": ["The surface stress is rough: in our test on one face of a metal, it went from 0.8 to 1.9 N/m with the mesh and the thickness.", "The cut breaks 5.8 Si–C (1.99 Å) and 5.8 Si–Si (2.27 Å) bonds per nm², for the two new faces together.", "The slab's two sides differ, so its energy and stress are their means, and any pair of numbers is in the order of the terminations.", "The slab is bare and stoichiometric. A learned potential (PET-OMat) chose its cut and starting positions, from which r²SCAN relaxed it, with its middle held. A reconstruction may have been missed, and no other thickness was tried."], "structure": {"cell": {"a": 3.429, "c": 5}, "sites": [["Si", "1a", 0, 0, 0], ["Si", "2g", 0, 0.5, 0.297], ["C", "1c", 0.5, 0.5, 0.5]], "relaxed_in": "r²SCAN", "starting_structure": "an ordered model of a disordered alloy, made by putting other elements into a structure from the Materials Project or the Crystallography Open Database and relaxing it with the learned potential PET-OMat", "slab": {"atoms": 20, "thickness_A": 17.1, "surface_cell": {"a": 3.43, "b": 5.0, "gamma": 90.0}}}, "values": {"mean_surface_energy_J_per_m2": 1.29, "work_function_eV": [5.24, 4.34], "mean_tensile_surface_stress_averaged_over_directions_N_per_m": 1.1, "outer_atoms_move_out_from_slab_middle_A": [{"Si": {"least": -0.65, "greatest": 0.47}}, {"Si": -0.27, "C": -0.37}]}, "ground_state": {"method": "r²SCAN", "program": "dft", "energy_above_hull_meV_per_atom": 412, "magnetic_order": "none"}, "notes_on_the_results": {"notes": ["Another cut of this face gives 1.41 J/m²."]}, "run_times": {"this_property": ["The learned potential PET-OMat, first guess at the structure, which DFT may not use (4 atoms): 13 s on 4 vCPUs (AMD EPYC).", "The learned potential PET-OMat, screening and relaxations of candidate slabs, 3 runs (at most 112 atoms): from 36 s (1 face) to 3.4 min (12 faces) on 16 vCPUs, summing to 4.7 min.", "r²SCAN relaxation in a fixed cell, 4 runs (cell with vacuum): from 18 s (20 atoms, 88 k-points, 5 steps) to 33 s (40 atoms, 44 k-points, 6 steps) on 16 vCPUs (AMD EPYC), summing to 99 s.", "r²SCAN single point, 5 runs: from 7 s (8 atoms, 1,664 k-points) to 59 s (40 atoms, 96 k-points, cell with vacuum) on 16 vCPUs (AMD EPYC), summing to 2.2 min.", "r²SCAN single point, 3 runs: from 19 s (4 atoms, 3,344 k-points) to 25 s (4 atoms, 3,312 k-points) on 4 vCPUs (AMD EPYC), summing to 68 s.", "Together these used 2.4 vCPU-hours.", "These runs were for 4 cuts of its faces together."]}}